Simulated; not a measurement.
{"formula": "Li4Mn3V(PO4)4", "space_group": "Pm", "property": "effective masses", "method": {"name": "r²SCAN+U without spin–orbit coupling or phonons, as the bare bands' conductivity masses, averaged over each edge's carriers at 300 K", "program": "The DFT code and BoltzTraP2 26.3.1"}, "notes": ["A carrier's mass is the harmonic mean over directions.", "The distance to the next band is the least at one k-point, among the states within 0.1 eV of the edge.", "A density-of-states mass is that of one band with both spins which would hold as many carriers.", "The moments are held in their order, which a real crystal may have lost at 300 K. Another order, even of nearly the same energy, can halve or double a heavy mass.", "Values are capped at 50 mₑ. A heavier mass is only rough, and the interpolation's noise can make it far too light.", "These masses can depend strongly on the U, and with the same U two codes differed by a quarter in one of our tests. Real carriers in such a crystal may hop as small polarons, which are left out.", "Coordinates of k are in the reciprocal axes of the conventional cell.", "The remaining notes are on the crystal's structure and ground state.", "In our tests on oxides, the gap in r²SCAN with a U missed measured ones by 0.5 eV on average, and was about as often too wide as too narrow.", "r²SCAN+U can choose the wrong magnetic order, or give one to a crystal that really has none."], "caution": "Some of these results are doubtful; see the notes after them.", "structure": {"cell": {"a": 4.721, "b": 6.085, "c": 10.415, "beta": 89.95}, "sites": [["Li", "2c", 0, 0.2485, 0], ["Li", "2c", 0.4992, 0.2521, 0.4983], ["Mn", "1a", 0.0286, 0, 0.7187], ["Mn", "1a", 0.4699, 0, 0.2219], ["Mn", "1b", 0.527, 0.5, 0.78], ["V", "1b", 0.9753, 0.5, 0.2766], ["P", "1a", 0.5894, 0, 0.9101], ["P", "1a", 0.9068, 0, 0.4101], ["P", "1b", 0.0881, 0.5, 0.5892], ["P", "1b", 0.4074, 0.5, 0.0936], ["O", "1a", 0.2296, 0, 0.4065], ["O", "1a", 0.2664, 0, 0.9064], ["O", "1a", 0.7116, 0, 0.0474], ["O", "1a", 0.783, 0, 0.5472], ["O", "1b", 0.2099, 0.5, 0.4518], ["O", "1b", 0.2871, 0.5, 0.9562], ["O", "1b", 0.73, 0.5, 0.0978], ["O", "1b", 0.7656, 0.5, 0.5945], ["O", "2c", 0.222, 0.2989, 0.6592], ["O", "2c", 0.2712, 0.2988, 0.1633], ["O", "2c", 0.7223, 0.2017, 0.8407], ["O", "2c", 0.7741, 0.2024, 0.341]], "relaxed_in": "r²SCAN+U (U = 1.7 eV on Mn and 1 eV on V)", "starting_structure": "a calculated one from the Materials Project"}, "values": {"electron_mass_mₑ": 0.56, "electron_masses_by_direction_mₑ": {"along b": 0.54, "along c": 0.54, "along a": 0.62}, "electron_density_of_states_mass_mₑ": 0.39, "effective_density_of_conduction_states_at_300_K_per_cm3": 6.1e+18, "conduction_bottom_at": "Γ", "distance_to_the_next_conduction_band_of_its_spin_eV": 0.56, "distance_to_the_conduction_bottom_of_the_other_spin_eV": 0.04, "hole_mass_mₑ": 13, "hole_masses_by_direction_mₑ": {"along b": 4.5, "along a": "over 50", "along c": "over 50"}, "hole_density_of_states_mass_mₑ": 8.1, "effective_density_of_valence_states_at_300_K_per_cm3": 5.8e+20, "valence_top_at": "zone-boundary point k = (0.5, 0.5, 0.5)", "distance_to_the_next_valence_band_of_its_spin_eV": 0.03, "distance_to_the_valence_top_of_the_other_spin_eV": 1.65}, "ground_state": {"method": "r²SCAN+U", "program": "dft", "energy_above_hull_meV_per_atom": 4, "magnetic_order": "ferrimagnetic", "kind_of_order_is_decided_in_this_method": false}, "notes_on_the_results": {"notes": ["Holes, whose edge lies at the zone-boundary point k = (0.5, 0.5, 0.5): 4.47 mₑ along b, 150 along a and 24000 along c, with a harmonic mean of 13.0. Their density-of-states mass, that of one band with both spins which would hold as many carriers as all their valleys do, is 8.10 mₑ. At the edge's own wavevector, the next band of its spin lies 0.18 eV lower. Among the states within 0.1 eV of the edge, that vertical distance falls to about 0.03 eV. The other spin's edge lies about 1.65 eV lower.", "The remaining notes are on the crystal's structure and ground state.", "The magnetic order is undecided, since the lowest states are too close to rank with confidence."], "on_the_method": {"known_error": "We have no test on magnets or on bands as narrow as its holes', whose masses depend strongly on the functional and the U, and whose real carriers often hop as small polarons."}}, "run_times": {"this_property": ["r²SCAN+U single point with band energies, 5 runs (28 atoms, 120 k-points, spin-polarised): from 68 s (bands at 57 k-points) to 7.7 min (bands at 320 k-points) on 16 vCPUs (Intel Xeon), summing to 17 min.", "BoltzTraP2, band interpolation and Boltzmann transport (28 atoms, 5 bands, 463 irreducible k-points): 4 s on 4 vCPUs (AMD EPYC).", "Together these used 4.4 vCPU-hours."]}}